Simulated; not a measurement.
{"material": "amorphous Cu₇₁Mo₂₉", "family": "amorphous metals", "design": {"base": "Cu", "second": "Mo", "second_percent": 29, "third": null, "third_percent": 0, "fourth": null, "fourth_percent": 0}, "nominal_atomic_percent": {"Cu": 71.0, "Mo": 29.0}, "method": "One cell of this glass, which learned potentials quenched from the melt and DFT then relaxed. One cell's values scatter about the glass's. So fast a quench leaves more disorder than a real glass has, and the composition may really crystallise or unmix. VASP then calculated the cells in r²SCAN at one k-point, without spin. A cell counts as relaxed if no force is over 0.15 eV/Å. For the moduli, our DFT code relaxed the atoms of this cell further, to a tolerance of 0.01 eV/Å, in r²SCAN at one k-point, at VASP's volume and with spin treated as in VASP. Atoms moved by up to 0.61 Å, so the moduli are of a slightly different structure from the other values'. Our DFT code then relaxed the atoms again under each of six strains, at ±1%. A cell gives no moduli if an atom then moves by over 0.15 Å. One k-point is coarse for a metal, so a finer mesh could move the moduli either way. The moduli are Voigt's averages, an upper bound. Neighbours are counted within the mean of their solid-angle shells, and their means are over the atoms. The mean bond length averages each kind of bond's median. The formation energy is from the elements' crystals and molecules, whose runs had their own cutoff and k-meshes, with no correction.", "check_against_measurements": {"summary": "Against measurements on amorphous metals, this method's mean error, and its root-mean-square error in a change, were: density 3% high and 9% (31 cases); Young's modulus 9% low and 17% (58 cases, and 2 with no value). Over amorphous materials of all sorts, they were 1% high and 2% for 50 bond lengths, and 1% high and 13% for 53 coordination numbers. No formation energy or thermal conductivity was compared. Magnetisations were compared almost only for alloys rich in Fe, Co and Ni. The spins start parallel, so a dilute alloy can keep a moment here and really be no ferromagnet, as Co₄₅Y₅₅ did, with 0.12 T. Moduli for which DFT relaxed the atoms under strain, as here, weren't compared with measurements. In those that were, a learned potential proposed how the atoms shift, which relaxes them less fully, and so gives stiffer values. So this record's method is probably further below measured moduli, on average, than that comparison shows.", "properties": {"density": {"bar": "missed, with an error in a change of 9%, against a bar of 5.5% and 80% for predicting no change", "least_change_taken_as_resolved": "10%"}, "Young's modulus": {"bar": "unchecked", "least_change_taken_as_resolved": "22%"}}}, "caution": "Some of these results are doubtful; see the notes after them.", "atoms_in_the_cell": {"Cu": 70, "Mo": 29}, "density_g_per_cm3": 9.265, "youngs_modulus_gpa": 84.081, "mean_coordination": 12.424, "mean_bond_length_angstrom": 2.647, "formation_energy_ev_per_atom": 0.239, "bulk_modulus_gpa": 168.568, "shear_modulus_gpa": 29.671, "failures": [], "structure_from_the_learned_potential": {"cubic_cell_side_angstrom": 10.888, "positions_angstrom": {"Cu": [[9.62, 10.035, 3.961], [7.671, 9.261, 2.734], [0.379, 10.445, 5.592], [4.766, 5.558, 8.929], [9.716, 5.542, 5.358], [10.789, 4.075, 3.952], [6.412, 2.124, 3.669], [8.424, 3.341, 4.223], [8.981, 10.499, 1.075], [8.785, 9.546, 6.194], [8.892, 5.269, 2.771], [6.043, 5.893, 6.738], [8.608, 1.117, 3.022], [6.864, 8.152, 5.857], [5.795, 8.981, 1.206], [1.063, 4.669, 6.416], [7.688, 8.471, 8.27], [1.448, 7.709, 9.515], [4.376, 6.964, 1.79], [5.64, 3.631, 7.617], [0.82, 10.036, 8.824], [9.895, 6.459, 0.905], [0.387, 6.578, 7.641], [6.267, 4.561, 2.655], [3.34, 4.532, 1.819], [8.999, 10.144, 9.471], [8.905, 1.034, 5.534], [0.339, 5.609, 9.973], [1.669, 3.048, 2.901], [10.76, 1.613, 4.172], [7.851, 4.276, 6.442], [5.244, 5.288, 0.443], [2.244, 4.938, 4.185], [5.728, 3.914, 5.162], [8.571, 6.786, 6.919], [8.137, 8.31, 0.42], [3.07, 7.036, 7.931], [9.143, 6.841, 9.504], [7.716, 5.449, 0.468], [5.417, 7.853, 8.066], [4.59, 5.659, 3.929], [7.847, 3.076, 1.647], [7.139, 5.866, 4.564], [7.631, 0.134, 7.665], [1.499, 8.731, 7.019], [10.516, 7.976, 5.614], [3.636, 4.976, 6.291], [1.363, 7.503, 1.314], [2.262, 4.956, 8.605], [6.412, 7.152, 10.179], [3.212, 2.985, 7.568], [10.073, 3.103, 6.133], [2.741, 7.214, 3.482], [3.986, 3.013, 3.588], [7.396, 5.35, 8.713], [1.826, 2.681, 5.445], [6.711, 0.386, 1.767], [9.994, 8.421, 2.217], [1.778, 6.829, 5.62], [1.031, 8.913, 3.743], [2.754, 5.886, 10.796], [10.084, 8.577, 8.001], [9.73, 4.833, 7.967], [7.028, 10.655, 4.602], [8.682, 7.596, 4.151], [6.95, 6.928, 2.238], [6.835, 1.935, 6.211], [0.806, 5.145, 1.842], [0.165, 6.614, 3.581], [10.494, 8.774, 10.734]], "Mo": [[10.653, 1.125, 10.396], [2.416, 0.551, 6.942], [5.221, 2.552, 1.282], [4.64, 0.188, 3.284], [1.38, 3.455, 0.083], [8.475, 2.492, 8.383], [5.207, 1.153, 8.482], [9.413, 3.715, 10.415], [10.368, 0.871, 7.669], [6.19, 9.987, 9.599], [2.273, 0.675, 3.83], [7.63, 1.263, 10.437], [3.982, 8.165, 10.417], [4.558, 0.246, 0.145], [2.497, 1.384, 1.24], [4.307, 7.509, 5.77], [0.488, 10.753, 1.944], [4.378, 1.525, 5.645], [3.225, 9.399, 2.106], [6.518, 3.376, 10.144], [3.553, 9.681, 8.435], [2.003, 9.779, 0.056], [2.404, 1.212, 9.43], [3.871, 3.286, 10.156], [3.129, 9.561, 5.201], [0.597, 2.922, 8.453], [5.293, 10.251, 6.481], [5.315, 8.442, 3.791], [10.388, 2.467, 1.589]]}}, "structure_relaxed_by_dft": {"cubic_cell_side_angstrom": 10.902, "positions_angstrom": {"Cu": [[9.505, 9.731, 4.331], [7.876, 9.404, 2.603], [0.533, 10.654, 5.408], [4.849, 5.664, 9.184], [9.234, 5.483, 5.121], [10.648, 4.094, 3.818], [6.339, 2.088, 3.664], [8.368, 3.152, 4.254], [9.372, 10.617, 0.953], [9.66, 9.725, 6.86], [8.768, 4.992, 2.657], [5.778, 5.742, 6.932], [8.746, 0.925, 3.088], [7.607, 8.702, 5.758], [5.758, 9.119, 1.278], [0.611, 4.976, 5.902], [7.825, 8.512, 8.346], [1.596, 7.783, 9.465], [4.496, 7.096, 1.795], [5.611, 3.518, 7.699], [0.692, 9.991, 8.8], [9.558, 6.609, 1.145], [0.906, 6.351, 7.672], [6.377, 4.481, 2.78], [3.117, 4.455, 1.774], [9.262, 10.159, 9.328], [9.001, 0.916, 5.653], [0.237, 5.886, 10.083], [1.553, 3.007, 2.877], [10.769, 1.762, 4.293], [7.702, 4.246, 6.493], [5.166, 5.161, 0.664], [2.134, 4.972, 4.025], [5.665, 3.919, 5.195], [8.082, 6.671, 6.92], [8.075, 8.7, 0.266], [3.245, 7.142, 7.758], [8.749, 6.671, 9.785], [7.529, 5.16, 0.519], [5.526, 7.888, 8.089], [4.507, 5.573, 3.751], [7.783, 2.821, 1.601], [6.84, 6.137, 4.672], [7.676, 0.07, 7.628], [1.337, 8.808, 6.902], [10.314, 7.616, 5.743], [3.447, 4.903, 6.147], [1.366, 7.424, 1.261], [2.575, 5.014, 8.636], [6.342, 7.184, 10.44], [3.279, 2.938, 7.603], [9.931, 3.214, 6.132], [2.776, 7.228, 3.38], [3.889, 3.104, 3.693], [7.287, 5.097, 8.823], [1.762, 2.82, 5.63], [6.828, 0.46, 1.646], [10.259, 8.633, 2.203], [1.968, 6.953, 5.559], [1.024, 8.801, 3.967], [2.79, 5.934, 10.838], [10.16, 7.856, 8.267], [9.678, 5.125, 7.938], [7.024, 10.804, 4.586], [8.7, 7.42, 3.754], [7.005, 6.976, 2.034], [6.906, 1.919, 6.228], [0.485, 5.068, 1.673], [0.159, 6.552, 3.574], [10.459, 8.478, 10.655]], "Mo": [[10.733, 1.308, 10.206], [2.491, 0.545, 6.922], [5.076, 2.538, 1.423], [4.71, 0.095, 3.212], [1.342, 3.556, 10.753], [8.598, 2.557, 8.384], [5.25, 1.069, 8.463], [9.471, 3.825, 10.504], [10.723, 1.167, 7.594], [6.2, 9.945, 9.64], [2.424, 0.836, 3.896], [7.78, 1.128, 10.285], [3.914, 8.296, 10.476], [4.509, 0.276, 0.151], [2.462, 1.414, 1.141], [4.602, 7.464, 5.573], [0.55, 0.062, 2.369], [4.442, 1.495, 5.67], [3.091, 9.453, 2.169], [6.373, 3.109, 10.182], [3.478, 9.691, 8.566], [1.81, 9.86, 0.177], [2.385, 1.177, 9.426], [3.838, 3.32, 10.183], [3.252, 9.505, 5.224], [0.664, 3.376, 8.251], [5.356, 10.144, 6.44], [5.725, 8.537, 3.847], [10.324, 2.393, 1.568]]}}, "notes_on_the_results": {"known_limit": "A later test found that the cells of amorphous Cu₇₁Mo₂₉ have partly unmixed. On average, Cu is 87% of the atoms in a cell's richer half and 53% in the other, where a random mix would give about 78% and 64%. The means over the cells may therefore depend on their size, and needn't be a uniform film's."}, "run_times": ["tight r²SCAN relaxation in our DFT code, 5 runs (99 to 101 atoms): 55 to 110 s each on 16 vCPUs (AMD EPYC, Intel Xeon).", "r²SCAN relaxations in our DFT code at a strain of each sign, 22 runs (99 to 101 atoms): 58 to 250 s each on 16 vCPUs (AMD EPYC, Intel Xeon)."]}